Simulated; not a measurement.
{"material": "amorphous SiO₂/largely crystalline HfO₂ with an oxide layer of 50% Hg and 50% Ta", "family": "dipole layers between amorphous silica and largely crystalline hafnia", "design": {"dopant": "Hg", "codopant": "Ta", "share": 50}, "added_cations_1e14_per_cm2": {"Hg": 3.63, "Ta": 3.63}, "method": "Learned potentials made this structure. NEP89 quenched the two films, and PET-MAD relaxed them, and then, with every mass set to 25 u, melted the middle of the stack at 5000 K, held it at 3200 K for 4.5 ps, cooled it to 1400 K in 9 ps and then to 100 K, and relaxed it. r²SCAN at 500 eV (PAW, Γ point, dipole correction) then relaxed it for up to 12 steps, towards 0.12 eV/Å. Atoms tagged 0 stayed where the potentials put them, and those tagged 2 moved as one body. The undoped stacks' and crystalline oxides' values were calculated beforehand in the DFT code, with the same PAW files. A threshold shift is the vacuum step of a blank, which is the same stack with a layer of HfO₂, less this stack's.", "check_against_measurements": {"summary": "This method missed its check against measured shifts twice. At first, against the stack with no layer, only three of La, Al, Y, Mg and Sc had the right sign, where four were asked. The blank was brought in after that, and Ti, Ta, Sr and three lanthanides were tried, the last with Y standing in for them in the melt. Differences between layers were then 0.32 V off (root mean square), where 0.25 was allowed and predicting no change gives 0.44. Against the blank, ten of the 11 shifts were too negative, and two of the three measured as positive weren't reproduced. The most negative shift was about twice the largest reported for it, and for the four new elements with negative measured shifts, differences were no better than predicting none. So the check supports a large change's direction, and not its size. Most measured doses are unknown, and two values are inferred from abstracts. The other elements, and the gap, thickness and energy, are unchecked.", "properties": {"threshold shift": {"bar": "missed, with differences between layers 0.32 V off, where 0.25 was allowed and predicting no change gives 0.44, and two of three measured positive shifts not reproduced", "least_change_taken_as_resolved": "0.75 V"}}}, "limits": "There is no silicon channel, gate metal or fixed charge, and the layer was put at the interface by hand. The potentials have no explicit long-range electrostatics. PET-MAD's energies favour large dipoles more than r²SCAN's do, so it probably exaggerates differences between layers. The slab's free faces can set its gap. The melt's height is fixed by an assumed volume for each oxide, which the added thickness mostly repeats.", "zero_of_the_shifts": "The blank only adds HfO₂ to HfO₂, which should shift nothing, yet its vacuum step lies 0.26 ± 0.05 V from that of the stack with no layer, for an unknown cause. So the zero of these shifts is unsure by about that much, and those from the blank were mostly more negative than the measured ones.", "failed": "Only 83 of the 128 cells gave a value, which is too few for a fair mean. Left out: 37 because the gap was under 0.2 eV; 8 because an atom of the melt reached an outer face.", "run_times": ["melt and quench of 2 cells with the learned potential PET-MAD, 64 runs (166 atoms): 2,967 to 5,848 s each on 4 vCPUs (AMD EPYC, Intel Xeon).", "r²SCAN relaxation, 120 runs (166 atoms): 178 to 1,209 s each on 16 vCPUs (AMD EPYC, Intel Xeon).", "HSE06 single point, 3 runs (166 atoms): 631 to 930 s each on 16 vCPUs (AMD EPYC, Intel Xeon)."]}